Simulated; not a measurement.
{"formula": "Rb3K3HgBr8", "space_group": "R-3m", "property": "relaxed structure and formation energy", "method": {"name": "r²SCAN+rVV10", "program": "dft"}, "notes": ["A learned potential took the relaxation's first steps, and DFT finished it. No distortion of lower symmetry was looked for, except any that an order of spins or orbitals brings, so the crystal may be unstable against one.", "The values with spin–orbit coupling rest on a further run, with no atom moved. All the others leave it out.", "The hull is built from a list of measured and predicted phases of these elements, in the same method. Most of those were relaxed by a learned potential and then loosely by DFT, which in a few left the potential's cell as it was.", "A label such as Br1 counts that element's sites, in the structure's order.", "The formation energy is relative to bcc Rb, bcc K, solid Hg and solid Br₂.", "Our list of phases has no other structure of this formula, so none was compared.", "The gap of a halide in r²SCAN+rVV10 is typically 25 to 35% too narrow, by our tests."], "structure": {"cell": {"a": 9.265, "c": 23.424}, "sites": [["Rb", "9d", 0.5, 0, 0.5], ["K", "9e", 0.5, 0, 0], ["Hg", "3a", 0, 0, 0], ["Br", "6c", 0, 0, 0.2545], ["Br", "18h", 0.1468, 0.8532, 0.0695]], "relaxed_in": "r²SCAN+rVV10", "before_relaxation": {"source": "a calculated one from the Alexandria database", "space_group": "R-3m", "cell": {"a": 9.497, "c": 23.832}, "sites": [["Rb", "9d", 0.5, 0, 0.5], ["K", "9e", 0.5, 0, 0], ["Hg", "3a", 0, 0, 0], ["Br", "6c", 0, 0, 0.2542], ["Br", "18h", 0.1459, 0.8541, 0.0694]]}}, "values": {"formation_energy_eV_per_atom": -1.676, "energy_above_hull_meV_per_atom": 35, "cohesive_energy_eV_per_atom": 2.87, "band_gap_eV": 2.69, "gap_is_direct": false, "least_direct_gap_eV": 2.71, "density_g_per_cm3": 3.47, "volume_Å3_per_atom": 38.7, "magnetic_order": "none", "formation_energy_with_spin_orbit_eV_per_atom": -1.671, "band_gap_with_spin_orbit_eV": 2.64, "least_direct_gap_with_spin_orbit_eV": 2.67, "dimensions_of_bonding": 3, "is_polar": false, "nearest_neighbours_Å": {"Hg–Br": 2.86, "K–Br": 3.25, "Rb–Br": 3.38}, "neighbours": {"Rb": "6 Br (2 at 3.38 and 4 at 3.40 Å) [RbBr₆ octahedron, angles 74 to 106°]", "K": "6 Br (2 at 3.25 and 4 at 3.28 Å) [KBr₆ octahedron, angles 76 to 104°]", "Hg": "6 Br at 2.86 Å [HgBr₆ octahedron]", "Br1": "3 K at 3.25 Å and 3 Rb at 3.38 Å", "Br2": "1 Hg at 2.86 Å, 2 K at 3.28 Å and 2 Rb at 3.40 Å"}, "lowest_mixture_of_other_formulas": [{"formula": "Rb4HgBr6", "space_group": "R-3c", "share_of_atoms": 0.55, "formation_energy_eV_per_atom": -1.616, "structure_is_by_analogy": true}, {"formula": "KBr", "space_group": "Fm-3m", "share_of_atoms": 0.267, "formation_energy_eV_per_atom": -1.979, "structure_is_from": "the Materials Project"}, {"formula": "K4HgBr6", "space_group": "P4/mnc", "share_of_atoms": 0.183, "formation_energy_eV_per_atom": -1.602, "structure_is_by_analogy": true}], "energy_above_that_mixture_meV_per_atom": 35}, "notes_on_the_results": {"notes": ["No moments survive from a start with parallel spins.", "The band gap is indirect, from the zone-boundary point k = (0, 0.5, 1) to Γ. The least direct gap lies at Γ. Here k is in the reciprocal axes of the conventional cell."], "on_the_method": {"known_error": "On compounds with a large volume per atom in our tests, it missed measured formation enthalpies by 0.06 eV per atom and volumes by 1.7% on average. Its competing phases and elements may have used any of our builds. Put on one zero, their energies agreed within 0.13 meV per atom in nine of ten, but about one magnetic run in fifty ended in another state."}}, "run_times": {"relaxation_and_ground_state": ["The learned potential PET-MAD, first guess at the structure, which DFT may not use (15 atoms): 12 s on 4 vCPUs (Intel Xeon).", "r²SCAN+rVV10 single point, 2 runs (15 atoms, 16 k-points): 6 s and 9 s (spin-polarised) on 4 vCPUs (AMD EPYC).", "r²SCAN+rVV10 relaxation (15 atoms, 16 k-points, 5 steps): 27 s on 4 vCPUs (Intel Xeon).", "r²SCAN+rVV10 relaxation (15 atoms, 4×4×4 k-mesh, 2 steps): 12 s on 16 vCPUs (Intel Xeon).", "r²SCAN+rVV10 single point with band energies, 2 runs (15 atoms, 16 k-points): 8 s (bands at 30 k-points) and 8 s (bands at 21 k-points) on 16 vCPUs (Intel Xeon).", "r²SCAN+rVV10+SOC single point with band energies (15 atoms, 16 k-points, bands at 8 k-points): 9 s on 16 vCPUs (Intel Xeon).", "Together these used 13 vCPU-minutes."]}}